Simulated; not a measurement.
{"formula": "Cs4MnSb2Br12", "space_group": "R-3m", "property": "effective masses", "method": {"name": "r²SCAN+U+rVV10 without spin–orbit coupling or phonons, as the bare bands' conductivity masses, averaged over each edge's carriers at 300 K", "program": "The DFT code and BoltzTraP2 26.3.1", "known_error": "We have no test on magnets, whose masses depend strongly on the functional and the U."}, "notes": ["A carrier's mass is the harmonic mean over directions.", "The distance to the next band is the least at one k-point, among the states within 0.1 eV of the edge.", "The masses are averaged over magnetic domains.", "Spin–orbit coupling on its heavy atoms can change the masses markedly.", "The moments are held in their order, which a real crystal may have lost at 300 K. Another order, even of nearly the same energy, can halve or double a heavy mass.", "The calculated cell is nearly 4 copies of a smaller one. That folds the bands, so the next band can be the same one, brought from another wavevector.", "These masses can depend strongly on the U, and with the same U two codes differed by a quarter in one of our tests. Real carriers in such a crystal may hop as small polarons, which are left out.", "The remaining notes are on the crystal's structure and ground state.", "In our tests on five chlorides and bromides, the gap in r²SCAN with a U was up to 1.5 eV too narrow.", "r²SCAN+U+rVV10 can choose the wrong magnetic order, or give one to a crystal that really has none."], "structure": {"cell": {"a": 7.791, "c": 38.227}, "sites": [["Cs", "6c", 0, 0, 0.1233], ["Cs", "6c", 0, 0, 0.3738], ["Mn", "3a", 0, 0, 0], ["Sb", "6c", 0, 0, 0.2449], ["Br", "18h", 0.1606, 0.8394, 0.9597], ["Br", "18h", 0.1648, 0.8352, 0.2071]], "relaxed_in": "r²SCAN+U+rVV10 (U = 1.7 eV on Mn)", "starting_structure": "a guess, made by putting other elements into another crystal's structure, and relaxing or resizing it with learned potentials"}, "values": {"electron_mass_mₑ": 0.49, "electron_masses_by_direction_mₑ": {"in the ab plane": 0.45, "along c": 0.6}, "electron_density_of_states_mass_mₑ": 0.99, "effective_density_of_conduction_states_at_300_K_per_cm3": 2.5e+19, "distance_to_the_next_conduction_band_of_its_spin_eV": 0.17, "hole_mass_mₑ": 1.4, "hole_masses_by_direction_mₑ": {"in the ab plane": 0.98, "along c": 11}, "hole_density_of_states_mass_mₑ": 2.7, "effective_density_of_valence_states_at_300_K_per_cm3": 1.1e+20, "distance_to_the_next_valence_band_of_its_spin_eV": 0.15}, "ground_state": {"method": "r²SCAN+U+rVV10", "program": "dft", "energy_above_hull_meV_per_atom": 5, "magnetic_order": "antiferromagnetic"}, "notes_on_the_results": {"notes": ["The remaining notes are on the crystal's structure and ground state.", "The spins lie 7.8 Å or more apart and hardly couple, so they would be paramagnetic at all but the lowest temperatures."]}, "run_times": {"this_property": ["r²SCAN+U+rVV10 single point with band energies, 8 runs (38 atoms, 64 k-points, spin-polarised): from 40 s (bands at 1 k-point) to 6.2 min (bands at 160 k-points) on 16 vCPUs, summing to 31 min.", "BoltzTraP2, band interpolation and Boltzmann transport (38 atoms, 10 bands, 370 irreducible k-points): 2 s on 4 vCPUs (Intel Xeon).", "Together these used 8.3 vCPU-hours."]}}